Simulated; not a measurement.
{"material": "amorphous Ti₆₇W₂₄Si₉ oxide", "nominal_atomic_percent": {"O": 69.14, "Si": 2.78, "Ti": 20.68, "W": 7.41}, "how_its_cells_were_made": "The learned potential PET-MAD-S 1.6 cooled 6 melts of about 99 atoms (starting temperature 2700 to 3100 K) at 60 to 68 K/ps, with its pressure corrected to DFT's, to 45% of their starting temperature, and then to 300 K in a few ps. VASP, in r²SCAN+rVV10 without spin, then relaxed each glass's atoms and volume at 0 K. Springs kept the hot anions from pairing. So fast a quench leaves more disorder than a real glass has, and the composition may really crystallise or unmix.", "cells": 6, "density": {"method": "The volume that VASP's r²SCAN+rVV10 gave after the learned potential's quench.", "known_error": "It was 4% from the measured density (root mean square) in 45 oxide glasses and dense films.", "g_per_cm3": 4.4}, "thermal_conductivity": {"method": "Calculated by the harmonic theory of Allen and Feldman, in r²SCAN+rVV10 without spin, by our plane-wave PAW DFT code. That relaxed each cell's atoms again at its volume, to 0.003 eV/Å, and found its force constants by perturbation theory, at 500 eV and Γ. They were interpolated to 4×4×4 wavevectors, with the long-ranged forces of the Born charges. A mode's diffusivity sums its couplings to the others by the heat flux, and we gave that sum's delta function a Gaussian's standard deviation of 1.2 to 1.3 meV, which is four spacings of the lower half of the modes. The modes have Bose–Einstein statistics, and the structure is frozen at every temperature. Anharmonicity, the long free paths of sound waves, any electrons' heat and a film's interfaces are left out.", "known_error": "It usually reads low, and it failed its check on films. For about 55 bulk oxide glasses at room temperature, it gave a median 0.8 of the measured value, and 0.65 to 1.1 for eight in ten. About a quarter of those were measured as diffusivities, which we multiplied by our own heat capacities. For 19 oxide and nitride films the median was 0.8 too, but that range was 0.5 to 1.6, and it predicted the changes between one laboratory's films no better than assuming none. In–Zn and In–Ga–Zn oxides read 0.45 to 0.75, and no oxide of Hf or Zr could be checked. Other temperatures are nearly unchecked, and the cold values can be much lower still, as Si₃N₄'s was at 100 K.", "numerical_tests": "In tests on three to fourteen oxide cells each, other k-points, a higher cutoff or HSE06 moved the value at 300 K by under 2%. Twice the atoms moved Al₂O₃'s by 2%, and SiO₂'s by −1 ± 8%. VASP's force constants, with our own sum, agreed within 3% in two cells.", "cautions": ["Some of these results are doubtful; see the notes after them."], "at_300_k_w_per_m_k": 0.796, "its_standard_error_over_the_cells": 0.03, "by_cell_at_300_k_w_per_m_k": {"1": 0.901, "2": 0.764, "3": 0.837, "4": 0.771, "5": 0.703, "6": 0.799}, "thermal_diffusivity_at_300_k_mm2_per_s": 0.361, "by_temperature_w_per_m_k": {"100 K": 0.385, "150 K": 0.538, "200 K": 0.65, "250 K": 0.733, "300 K": 0.796, "400 K": 0.879, "500 K": 0.928, "600 K": 0.959}, "notes_on_the_results": {"cautions": ["In cell 1, some interpolated modes away from Γ are imaginary, and are left out."]}}, "minimum_thermal_conductivity": {"method": "Cahill and Pohl's formula, for comparison, with the speeds of sound from Voigt's averages of VASP's r²SCAN+rVV10 elastic constants. For those a learned potential proposed how the ions follow a strain.", "known_error": "For about 75 oxides and nitrides, the value at 300 K was a median 1.0 times the measured one, and 0.7 to 1.6 for eight in ten. Such cells' Young's moduli average about a fifth under the measured ones, so the speeds are probably a tenth low.", "longitudinal_and_transverse_speeds_km_per_s": [4.77, 2.62], "at_300_k_w_per_m_k": 0.89, "at_high_temperature_w_per_m_k": 0.99}, "thermodynamics": {"method": "Our harmonic sums over the same r²SCAN+rVV10 modes of our DFT code, at constant volume.", "known_error": "They weren't checked against measurements. They leave out anharmonicity, expansion, the glass transition and the configurational entropy.", "heat_capacity_j_per_g_k": {"100 K": 0.198, "150 K": 0.304, "200 K": 0.387, "250 K": 0.452, "300 K": 0.501, "400 K": 0.568, "500 K": 0.609, "600 K": 0.634}, "vibrational_entropy_at_300_k_j_per_k_and_mole_of_atoms": 18.2, "zero_point_energy_mev_per_atom": 77.5}, "vibrations": {"method": "Our sums over the same harmonic r²SCAN+rVV10 modes and Allen–Feldman diffusivities of our DFT code, with the cells pooled. A participation ratio is 1 where all atoms share a mode's energy equally.", "known_error": "They weren't checked against measurements. In four cells of various glasses, VASP's wavenumbers agreed within about 5 cm⁻¹ (root mean square). So small a cell describes the lowest band poorly, and overstates a localised mode's participation ratio.", "columns": ["per cent of the modes", "their mean diffusivity in mm²/s", "per cent of the conductivity at 300 K", "their mean participation ratio at Γ", "per cent of the infrared intensity at Γ, by the Born charges of every cell"], "by_wavenumber_per_cm": {"0 to 100": [8.2, 0.583, 18.4, 0.25, 0.6], "100 to 200": [15.3, 0.433, 24.6, 0.43, 3.2], "200 to 300": [17.0, 0.369, 21.6, 0.45, 9.5], "300 to 400": [15.0, 0.297, 13.9, 0.41, 13.8], "400 to 500": [11.3, 0.242, 7.4, 0.32, 14.6], "500 to 600": [8.9, 0.24, 4.8, 0.27, 16.7], "600 to 700": [7.8, 0.256, 3.7, 0.24, 19.0], "700 to 800": [5.1, 0.328, 2.4, 0.23, 10.0], "800 to 900": [4.8, 0.342, 1.9, 0.22, 7.4], "900 to 1000": [4.6, 0.246, 1.0, 0.15, 3.7], "1000 to 1100": [2.1, 0.124, 0.2, 0.07, 1.6]}}, "dielectric_response": {"method": "Perturbation theory in r²SCAN+rVV10 by our DFT code, on a shifted 2×2×2 mesh, with the ions' part from the harmonic modes at Γ. One soft mode can dominate that part in a cell, so these are medians over every cell.", "known_error": "These weren't themselves checked against measurements. In 356 oxide cells both constants were a median 2% above those of a method in VASP, whose static constant erred by about 25% against measured oxides. That one was 1.6 to 1.8 times too high for five of nine films with much La or Zr, and only 0.4 to 0.6 of the four highest measured constants, those of Nb₂O₅, SrTa₂O₆, LaLuO₃ and a bismuth borate.", "electronic_dielectric_constant": 4.47, "static_dielectric_constant": 19.3, "mean_born_charges_e": {"O": -2.38, "Si": 4.12, "Ti": 5.2, "W": 6.13}}, "run_times": ["r²SCAN+rVV10 relaxation, perturbation theory with a field and Allen–Feldman sums in our DFT code, 6 runs (97 to 101 atoms): 481 to 743 s each on 16 vCPUs (AMD EPYC)."]}